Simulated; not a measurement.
{"formula": "C12H8AgN2O4", "space_group": "P2_1/c", "property": "band gap", "method": {"name": "HSE06, without phonons or spin–orbit coupling", "program": "dft", "known_error": "We have no test on such magnets, and in our tests on 44 magnetic insulators of 3d metals HSE06 missed the measured gap by 0.7 eV on average."}, "notes": ["HSE06's band edges were sought on its k-mesh, at points where the ground state's bands lie at or near their edges, and where its own levels pointed to a narrower gap. So a place that symmetry doesn't fix is usually taken from those bands, and is only rough.", "Coordinates of k are in the reciprocal axes of the conventional cell.", "The remaining notes are on the crystal's structure and ground state.", "r²SCAN+rVV10 can choose the wrong magnetic order, or give one to a crystal that really has none."], "structure": {"cell": {"a": 4.938, "b": 7.664, "c": 14.468, "beta": 102.93}, "sites": [["Ag", "2a", 0, 0, 0], ["C", "4e", 0.1532, 0.1863, 0.8294], ["C", "4e", 0.1776, 0.1906, 0.1731], ["C", "4e", 0.2949, 0.2092, 0.2777], ["C", "4e", 0.3806, 0.6447, 0.0772], ["C", "4e", 0.4672, 0.2481, 0.9695], ["C", "4e", 0.4678, 0.6221, 0.1743], ["O", "4e", 0.0077, 0.7094, 0.8676], ["O", "4e", 0.2792, 0.0632, 0.134], ["N", "4e", 0.2372, 0.1657, 0.9231], ["H", "4e", 0.0356, 0.6205, 0.7057], ["H", "4e", 0.1965, 0.5811, 0.0366], ["H", "4e", 0.3539, 0.5389, 0.2127], ["H", "4e", 0.4707, 0.7274, 0.4547]], "relaxed_in": "r²SCAN+rVV10", "starting_structure": "a measured one from the Crystallography Open Database"}, "values": {"band_gap_eV": 2.29, "gap_type": "indirect, but nearly direct", "valence_top_at": "zone-boundary point k = (0, 0.5, 0)", "conduction_bottom_at": "near k = (0.28, 0.42, −0.49)", "least_direct_gap_eV": 2.3, "least_direct_gap_at": "zone-boundary point k = (0.5, 0.5, 0)", "sizes_of_the_largest_moments_within_atomic_spheres_μB": {"Ag": 0.49}}, "ground_state": {"method": "r²SCAN+rVV10", "program": "dft", "energy_above_hull_meV_per_atom": 279, "band_gap_eV": 0.96, "magnetic_order": "antiferromagnetic"}, "notes_on_the_results": {"notes": ["The remaining notes are on the crystal's structure and ground state.", "Its volume ends 5% smaller than in the measured structure from which it began. The calculation leaves out thermal and zero-point expansion."]}, "run_times": {"this_property": ["HSE06 single point with band energies (54 atoms, 20 k-points, bands at 12 k-points, spin-polarised): 93 s on 32 vCPUs (AMD EPYC)."]}}